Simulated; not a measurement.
{"formula": "Sc0.5V0.5Ni2Sn", "space_group": "Fm-3m", "property": "random alloy", "of": {"alloy": "Sc1-xVxNi2Sn", "x": 0.5}, "method": {"name": "r²SCAN on a special quasirandom cell of 64 atoms, at 0 K and without the entropy of mixing", "program": "The DFT code, and icet 4.0 for the arrangement", "known_error": "We have no test on such alloys, and in our tests on eight alloys of two metals, the mixing energy missed the measured or fitted one by 17 meV per atom on average, and by 48 in Cu–Au."}, "notes": ["In our tests on metals, r²SCAN made strong magnets' moments 14% too large on average, and gave moments to many that have no magnetic order, which can also shift a mixing energy.", "The distances are means over each shared site's 8 nearest atoms.", "r²SCAN puts grey tin, the reference for Sn, about 0.1 eV per atom too far below white tin, the metal (against the real difference in Mehl et al., arXiv:2010.07168). So a metal's formation energy can be about 0.1 eV too high for each Sn atom, as our fit to measured intermetallics also finds, with a wide scatter. That changes its energy above the hull only where elemental Sn is a competing phase."], "values": {"mixing_energy_meV_per_atom": -18.4, "interaction_parameter_eV_per_shared_site": -0.295, "formation_energy_eV_per_atom": -0.352, "net_spin_moment_μB_per_atom": 0.0, "mean_sizes_of_spin_moments_in_atomic_spheres_μB": {"V": 0.7}, "density_g_per_cm3": 8.25, "volume_Å3_per_atom": 14.3, "volume_above_vegards_law_percent": 0.1, "mean_nearest_neighbour_distances_Å": {"Sc–Ni": 2.75, "V–Ni": 2.56}}, "structure": {"cell": {"a": 6.116}, "sites": [[{"Sc": 0.5, "V": 0.5}, "4a", 0, 0, 0], ["Ni", "8c", 0.25, 0.25, 0.25], ["Sn", "4b", 0.5, 0.5, 0.5]], "relaxed_in": "r²SCAN", "starting_structure": "one between the relaxed ScNi2Sn and Ni2VSn, both begun in the structure of ScNi2Sn, which is a measured one from the Crystallography Open Database"}, "ground_state": {"method": "r²SCAN", "program": "dft", "energy_above_hull_meV_per_atom": 44}, "notes_on_the_results": {"notes": ["By a learned potential, Ni2VSn would distort in this structure and gain 8 meV per atom. Its energy and volume leave that out, while the alloy's cell was free to distort, so the mixing energy may be too low, and the departure from Vegard's law may be the distortion's.", "Among measured and predicted phases the hull is of Sc3Ni4Sn3 (P3m1), VNi2 (Immm), Ni6Sn5 (C2/c) and ScVNi2Sn2 (P-4m2), and lies 62 meV per atom below the end members in this structure, from which the mixing energy is taken.", "The mixing energy takes the end members on the cell's own k-points, and would be −18.4 meV per atom with them on their usual meshes. In our tests on small cells of metals, the k-points left errors of up to 4 meV per atom in the mixing energy.", "The cell's spins were started in the antiferromagnetic order that was found for Ni2VSn. No other start was tried, so a lower state may exist, and a real alloy's spins may be disordered. The mixing energy is taken from each end member's own lowest state, which for ScNi2Sn has no moments.", "Of its spins, 2 of the 5 on V ended reversed.", "The structure is the supercell's average, in ScNi2Sn's symmetry, and the atoms lie up to 0.35 Å from its sites. A learned potential took the relaxation's first steps, and DFT finished it.", "The formation energy is relative to hcp Sc (ferromagnetic in r²SCAN, unlike the real metal; the moments lower that metal by about 40 meV per Sc atom), bcc V, ferromagnetic fcc Ni and grey Sn."]}, "run_times": {"this_property": ["r²SCAN single point, 10 runs: from 5 s (4 atoms, 5×5×5 k-mesh, spin-polarised) to 11 s (8 atoms, 256 k-points, spin-polarised, light settings) on 4 vCPUs (AMD EPYC), summing to 75 s.", "r²SCAN relaxation, 2 runs (4 atoms): 7 s (9×9×9 k-mesh, 5 steps) and 13 s (15×15×15 k-mesh, 4 steps) on 4 vCPUs (AMD EPYC).", "r²SCAN single point with band energies (4 atoms, 9×9×9 k-mesh, bands at 132 k-points): 6 s on 4 vCPUs (AMD EPYC).", "r²SCAN single point with density of states (4 atoms, 13×13×13 k-mesh): 6 s on 4 vCPUs (AMD EPYC).", "r²SCAN+SOC single point with density of states (4 atoms, 13×13×13 k-mesh): 11 s on 16 vCPUs (Intel Xeon).", "The learned potential PET-OMat, first guess at the structure, which DFT may not use (4 atoms): 7 s on 4 vCPUs (AMD EPYC).", "r²SCAN single point, 7 runs: from 3 s (4 atoms, 6×6×6 k-mesh, spin-polarised) to 19 s (16 atoms, 128 k-points, spin-polarised, light settings) on 4 vCPUs (AMD EPYC), summing to 57 s.", "r²SCAN single point, 7 runs: from 8 s (16 atoms, 128 k-points, spin-polarised, light settings) to 15 min (64 atoms, 100 k-points, spin-polarised) on 16 vCPUs, summing to 19 min.", "r²SCAN relaxation (4 atoms, 9×9×9 k-mesh, spin-polarised, 4 steps): 5 s on 4 vCPUs (AMD EPYC).", "r²SCAN relaxation, 4 runs (spin-polarised): from 6 s (4 atoms, 16×16×16 k-mesh, 4 steps) to 16 min (64 atoms, 48 k-points, 6 steps) on 16 vCPUs, summing to 17 min.", "r²SCAN single point with band energies (16 atoms, 1,024 k-points, bands at 282 k-points, spin-polarised): 98 s on 16 vCPUs (AMD EPYC).", "The learned potential PET-OMat, relaxations of the shaken end members, with the choice of their supercell (64 atoms): 52 s on 4 vCPUs (AMD EPYC).", "icet and the learned potential PET-OMat, search for a special quasirandom structure, and its relaxation to start DFT from (64 atoms): 36 s on 4 vCPUs (AMD EPYC).", "Together these used 10 vCPU-hours.", "Of these, the runs added for a random alloy's supercell (methods run: r²SCAN, a learned potential) used 10 vCPU-hours.", "A calculation may also rest on runs that weren't added for it.", "Its runs, timed or not, include those on its pure end members."]}}